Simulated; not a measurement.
{"formula": "CaLaGa3S7", "space_group": "P2_1", "property": "spontaneous polarisation and its reversal", "method": {"name": "r²SCAN, by the Berry phase along a path from a relaxed non-polar structure, at 0 K", "program": "The DFT code, with our own scripts for that structure, the path, the branch and the barrier", "known_error": "In our tests on 22 ferroelectric phases, the polarisation at 0 K was typically 28% from the one measured at finite temperature and usually too high, by half or more in all five with barriers under 5 meV per atom. At worst it was 6.6 times the measured one in SrBi₂Ta₂O₉ and 3.5 times in Sn₂P₂S₆, or 1.9 and 2.3 times other published values, which we took up only after seeing those misses. No measurement tests the barrier or the field."}, "notes": ["The polarisation by this route is the change from the reference, a non-polar structure halfway to the reversed crystal, on the one branch that the Berry phase follows over 7 points of a path from there to the crystal, which are interpolated and not relaxed. It is the charge that this route carries, and one that moves other atoms, or turns whole molecules, can give another size or the opposite sign.", "The reference was relaxed with its symmetry held, and is given with its own axes, origin and order of sites.", "The ideal field comes from the path's steepest slope of the energy against the polarisation, with the whole crystal turning over at once. Real crystals switch at far lower fields, by moving the walls between domains, if they don't break down first.", "Of five far references that were found, DFT was given only the one that a learned potential, PET-OMat, chose after relaxing each itself. No value here is the potential's.", "References were sought only in the crystal's primitive cell. An antipolar order that needs a larger cell wasn't tried, and could lie far lower, even below the crystal.", "The remaining notes are on the crystal's structure and ground state.", "The gap in r²SCAN is typically 20 to 30% too narrow, by our tests."], "caution": "Some of these results are doubtful; see the notes after them.", "structure": {"cell": {"a": 6.238, "b": 9.572, "c": 9.63, "beta": 88.98}, "sites": [["Ca", "2a", 0.0386, 0, 0.4218], ["La", "2a", -0.0022, 0.2984, 0.1021], ["Ga", "2a", 0.4534, 0.4969, 0.8986], ["Ga", "2a", 0.4632, 0.7924, 0.5996], ["Ga", "2a", 0.5077, 0.1473, 0.7578], ["S", "2a", 0.184, 0.292, 0.3908], ["S", "2a", 0.1927, 0.0032, 0.1079], ["S", "2a", 0.276, 0.9823, 0.683], ["S", "2a", 0.2497, 0.5739, 0.0856], ["S", "2a", 0.2729, 0.2959, 0.8565], ["S", "2a", 0.2773, 0.7439, 0.4042], ["S", "2a", 0.2954, 0.623, 0.7284]], "relaxed_in": "r²SCAN", "starting_structure": "a calculated one from the Materials Project"}, "values": {"spontaneous_polarisation_μC_per_cm2": null, "switching_barrier_upper_bound_meV_per_atom": 115, "polar_well_depth_upper_bound_meV_per_atom": 37.4, "ideal_switching_field_upper_bound_MV_per_cm": 435, "polarisation_by_this_route_μC_per_cm2": 8.4, "its_components_along_the_axes_μC_per_cm2": {"b": 8.4}, "quanta_between_branches_μC_per_cm2": {"b": 26.7}, "shifts_along_the_polarisation_Å": {"Ca": -0.36, "La": 0.1, "Ga1": 0.48, "Ga2": 0.04, "Ga3": 0.18, "S1": 0.04, "S2": 0.02, "S3": 0.12, "S4": 0.0, "S5": 0.08, "S6": -0.42, "S7": 0.16}, "reference_band_gap_eV": 2.68, "reference_energy_above_the_crystal_meV_per_atom": 37.4, "reference_structure": {"space_group": "P2_1/m", "cell": {"a": 6.518, "b": 9.75, "c": 8.828, "beta": 93.45}, "sites": [["Ca", "2a", 0, 0, 0], ["La", "2e", 0.031, 0.25, 0.577], ["Ga", "2e", 0.5177, 0.25, 0.8803], ["Ga", "4f", 0.4501, 0.0907, 0.2981], ["S", "2e", 0.362, 0.25, 0.105], ["S", "2e", 0.591, 0.25, 0.4645], ["S", "2e", 0.8558, 0.25, 0.8947], ["S", "4f", 0.1319, 0.0363, 0.3492], ["S", "4f", 0.3301, 0.0682, 0.7835]]}}, "ground_state": {"method": "r²SCAN", "program": "dft", "energy_above_hull_meV_per_atom": 13, "magnetic_order": "none"}, "notes_on_the_results": {"notes": ["The polarisation is given as this route's and not as the crystal's, since the route carries so little charge for its barrier that a field is unlikely to drive it.", "The shifts of the crystal's sites run from the reference to the crystal, and are measured from the mean of the S atoms. The largest shift in any direction is 1.36 Å, of S.", "The path has a hump, 40% of the way from the crystal to the reference. It may be far smaller or absent on a better path, and another route could be easier. Without the hump, the barrier would be the reference's own height.", "The path has a gap at every point that was calculated.", "The search went on to far references, which take a large shear, or a shift of over 1.2 Å for some atom or 0.56 Å as a root mean square. Their paths' values are printed only for comparison, since a real crystal may well not switch by so long a route.", "A far one, in space group P2_1/m, lies 77.0 meV per atom above the crystal. Its unrelaxed path's barrier is 142 meV per atom, and it carries 4.9 μC/cm²."]}, "run_times": {"this_property": ["r²SCAN relaxation, 4 runs (24 atoms): from 8 s (20 k-points, 2 steps) to 26 s (16 k-points, 12 steps) on 16 vCPUs, summing to 69 s.", "r²SCAN single point, 2 runs (24 atoms): 13 s (72 k-points) and 25 s (60 k-points) on 16 vCPUs.", "r²SCAN single point with band energies, 5 runs (24 atoms): from 9 s (20 k-points, bands at 10 k-points) to 26 s (20 k-points, bands at 56 k-points) on 16 vCPUs, summing to 77 s.", "r²SCAN single point with Berry-phase polarisation, 11 runs (24 atoms, 36 k-points): 27 to 36 s each on 4 vCPUs, summing to 5.6 min.", "r²SCAN single point with Berry-phase polarisation, 5 runs (24 atoms, 36 k-points): 9 to 12 s each on 16 vCPUs (AMD EPYC), summing to 53 s.", "The learned potential PET-OMat, screening of polarisation-switching paths (24 atoms, 5 paths): 27 s on 4 vCPUs (Intel Xeon).", "Together these used 87 vCPU-minutes."]}}